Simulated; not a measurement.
{"formula": "Ca2IrCdN", "space_group": "P4/mmm", "property": "plasma frequency and Fermi velocity", "method": {"name": "r²SCAN", "program": "The DFT code and BoltzTraP2 26.3.1", "known_error": "In our tests on 28 metals, its plasma frequencies missed the measured ones by 13% in the median and were mostly too high, most of all in the magnets Fe and FeSn, at 1.7 and 2.6 times the measured."}, "notes": ["BoltzTraP2 interpolated the bands from 495 irreducible k-points. The sums over the Fermi surface are at 300 K, without spin–orbit coupling. The plasma frequency is Drude's, unscreened. All electrons are taken to have one mean free path λ, which isn't calculated. Correlations that make electrons heavier are left out."], "structure": {"cell": {"a": 5.082, "c": 3.795}, "sites": [["Ca", "2e", 0, 0.5, 0.5], ["Ir", "1a", 0, 0, 0], ["Cd", "1c", 0.5, 0.5, 0], ["N", "1b", 0, 0, 0.5]], "relaxed_in": "r²SCAN", "starting_structure": "a calculated one from the Open Quantum Materials Database"}, "values": {"plasma_frequency_eV": 4.11, "rms_fermi_velocity_1e5_m_per_s": 7.35, "resistivity_times_mean_free_path_1e-16_ohm_m2": 21.8, "lowest_plasma_frequency_eV": 3.94, "highest_plasma_frequency_eV": 4.19, "resistivity_times_mean_free_path_along_best_axis_1e-16_ohm_m2": 21.3, "resistivity_times_mean_free_path_along_worst_axis_1e-16_ohm_m2": 22.8}, "ground_state": {"method": "r²SCAN", "program": "dft", "energy_above_hull_meV_per_atom": 5, "magnetic_order": "none"}, "notes_on_the_results": {"notes": ["The plasma frequency is 4.19 eV in the ab plane and 3.94 along c, with a root mean square of 4.11. On their own k-mesh, these sums have 0.23 states per eV and atom at the Fermi level.", "The resistivity times λ is 21.3 × 10⁻¹⁶ Ω m² in the ab plane and 22.8 along c, with a harmonic mean of 21.8."]}, "run_times": {"this_property": ["r²SCAN single point with band energies, 4 runs (5 atoms, 432 k-points): from 12 s (bands at 90 k-points) to 36 s (bands at 320 k-points) on 4 vCPUs, summing to 79 s.", "r²SCAN single point with band energies (5 atoms, 432 k-points, bands at 495 k-points): 10 s on 16 vCPUs (Intel Xeon).", "BoltzTraP2, band interpolation and Boltzmann transport, 3 runs (5 atoms, 4 bands): from 5 s (90 irreducible k-points) to 6 s (495 irreducible k-points) on 4 vCPUs (AMD EPYC), summing to 16 s.", "Together these used 9.0 vCPU-minutes."]}}